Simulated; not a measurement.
{"formula": "Ag2CrO2(PO4)", "space_group": "C2/m", "property": "lattice thermal conductivity", "of": {"temperature_K": 300}, "method": {"name": "harmonic phonons by finite displacements in r²SCAN+U", "program": "Our DFT code for the forces and phonopy 4.13 for the interpolation, with our own scripts for the force constants and sums", "known_error": "In our tests of r²SCAN, 11 of 136 crystals with a measured structure had an imaginary mode, and in 7 crystals whose lowest mode was at 20i to 73i cm⁻¹, VASP's lay within 9 cm⁻¹ of it."}, "notes": ["Wavevectors q are in the reciprocal axes of the conventional cell.", "The remaining notes are on the crystal's structure and ground state.", "r²SCAN+U can choose the wrong magnetic order, or give one to a crystal that really has none."], "caution": "The crystal's structure or ground state is in some doubt; see the notes after the results.", "structure": {"cell": {"a": 12.204, "b": 6.321, "c": 6.329, "beta": 91.32}, "sites": [["Ag", "8j", 0.1041, 0.2545, 0.1261], ["Cr", "4i", 0.1185, 0, 0.5791], ["P", "4i", 0.3458, 0, 0.3435], ["O", "4i", 0.0094, 0, 0.3038], ["O", "4i", 0.2123, 0, 0.7586], ["O", "4i", 0.2184, 0, 0.3237], ["O", "4i", 0.3937, 0, 0.1218], ["O", "8j", 0.116, 0.3044, 0.532]], "relaxed_in": "r²SCAN+U (U = 1 eV on Cr)", "starting_structure": "a calculated one from the Open Quantum Materials Database"}, "values": {"conductivity_W_per_m_K": null}, "ground_state": {"method": "r²SCAN+U", "program": "our DFT code", "energy_above_hull_meV_per_atom": 61, "magnetic_order": "ferromagnetic", "kind_of_order_is_decided_in_this_method": false}, "notes_on_the_results": {"notes": ["No conductivity was calculated, since the Boltzmann equation needs every phonon to be real.", "There are imaginary modes at 4 of the 6 wavevectors that were calculated. The lowest calculated mode is 15i cm⁻¹ at q = (0, 0, 1/2). It has 100% of its kinetic energy on Ag, and moves the atoms mostly along a. Ag moves furthest. So the crystal would probably distort at 0 K, unless zero-point motion prevents it. Heat can make such a structure stable, which harmonic phonons can't show.", "The remaining notes are on the crystal's structure and ground state.", "The magnetic order is undecided, since the lowest states are too close to rank with confidence.", "The gap depends on the order: in r²SCAN+U and on the same k-points, another state, with opposed spins and no net moment, has a gap that is 0.25 eV wider.", "In our tests on oxides of tetravalent or pentavalent Cr, so narrow a gap in r²SCAN with a U was typically a quarter of HSE06's. So it may be several times too narrow, though the only one that we could set against measurement was too wide."]}, "run_times": {"this_property": ["Our DFT code, r²SCAN+U single point, 156 runs (spin-polarised): from 48 s (20 atoms, 256 k-points) to 9.3 min (40 atoms, 128 k-points) on 16 vCPUs, summing to 10 h.", "Our DFT code, PBEsol+U single point, 4 runs (20 atoms, spin-polarised): from 13 s (24 k-points, light settings) to 25 s (36 k-points) on 4 vCPUs (Intel Xeon), summing to 70 s.", "Our DFT code, PBEsol+U single point, 2 runs (20 atoms, spin-polarised): 27 s (192 k-points) and 27 s (144 k-points) on 16 vCPUs (Intel Xeon).", "Our DFT code, PBEsol+U search for the lowest filling of the orbitals, 2 runs (20 atoms, 18 k-points, spin-polarised, light settings): 18 to 82 s each on 4 vCPUs (Intel Xeon).", "Our DFT code, PBEsol+U relaxation (20 atoms, 90 k-points, spin-polarised, 9 steps): 17 s on 16 vCPUs (AMD EPYC).", "Our DFT code, PBEsol+U single point with band energies, 2 runs (20 atoms, 144 k-points, spin-polarised): 13 s (bands at 51 k-points) and 55 s (bands at 141 k-points) on 16 vCPUs.", "Our DFT code, PBEsol+U DFPT permittivity and Born charges with their ground state (20 atoms, 144 k-points, further k-points of its own for the field's response, spin-polarised): 5.6 min on 16 vCPUs (Intel Xeon).", "phonopy, phonon spectrum and thermal properties from given force constants (20 atoms): 10 s on 4 vCPUs (AMD EPYC).", "phonopy, phonon density of states from given force constants (20 atoms): 5 s on 4 vCPUs (AMD EPYC).", "Together these used 165 vCPU-hours."]}}